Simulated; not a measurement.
{"about": "The threshold displacement energy is the least kinetic energy that one atom of a crystal has to be given for a defect to be left behind. It decides which ions and electrons damage the crystal in plasma etching, ion implantation and electron microscopy, and it depends strongly on the direction of the kick.", "case": "W, bonded to 6 S, in WS2 (2H structure), kicked in one direction (random direction 2, along [−1 0.52 0.48 0.11], 36° from pointing at a bonded neighbour)", "series": ["Displacing W, bonded to 6 S, in WS2 (2H structure), as the kick's direction (indexed in hexagonal axes) changes", "Displacing an atom A, bonded to 6 X, in crystals AX2 of the 2H structure, with the kick's direction fixed (random direction 2, along [−1 0.52 0.48 0.11], 36° from pointing at a bonded neighbour), as the crystal changes"], "method": "Born–Oppenheimer molecular dynamics in r²SCAN, in VASP (plane waves to 300 eV, the PAW files W_sv, S, the Γ point alone, no spin, and Gaussian smearing of 0.1 eV), in a cell of 150 atoms at the lattice constants of r²SCAN+rVV10. One atom of the relaxed crystal is given the kick, and our own velocity Verlet integrator moves the atoms on VASP's forces. Friction on the half of the atoms that lie farthest from the kick stands in for the rest of the crystal. A trajectory ends once every atom is back on a site of its own element, though not necessarily its first one, or once the damage has stopped changing. What is left is then relaxed, and counts as damage if an atom is still out of place and the cell lies over 0.5 eV above the perfect one. The kick is raised in strides of 20%, or more while no atom gets far, and the first stride that leaves damage is halved. Where an atom first went over 1.8 bonds and came back, at under two thirds of the threshold, the kicks 9.5% on either side are tried too. This is the bulk crystal, in which the next layer stops an atom that would leave a monolayer.", "limits": "The nuclei are classical and start at rest, with no thermal or zero-point motion, which would blur the threshold. The electrons stay in their lowest state without spin, so excited states and doping play no part. The cell as a whole is neutral, though a vacancy and an interstitial in it can take opposite charges. Damage counts as lasting if it's still there at the end, however small the barrier to its healing, so much of it may not survive at room temperature. A stronger kick doesn't always leave more damage, and a narrow window of damage can be missed between the kicks that were tried, or below them.", "tests_of_the_method": "The cell's size, the friction and the rules for ending a trajectory were tested without DFT, on 180 thresholds in eight classical models of Si, diamond, SiC, GaN, CdTe, quartz and MgO, against longer runs in cells of about 4,000 atoms with no friction, and with the damage relaxed in both. Of the thresholds for any damage, 60% were the same and 86% within 20%, but 8% differed by over a factor of 1.5, and those for a vacancy and an interstitial did about as well. In the same models a search in steps of 9.5% found a lower window of damage in a tenth of the cases, a median 30% lower. The PAW files' errors at short range are from two free atoms' energy in r²SCAN, in VASP at 400 eV, less that with all electrons, in PySCF. Of 24 relaxed vacancy–interstitial pairs that were drawn at random (in Al2O3, AlN, GaAs, Ge, MgO, Si3N4, SiC, SiGe, SiO2), and run for 0.5 ps at about 250 K, 24 lasted. ", "lab_check": "In crystals of this sort these thresholds haven't been checked against measurements. In oxides, the same method's least thresholds for O came out 60% and 72% under two measured ones.", "crystal_in_r²SCAN": {"name": "WS2 (2H structure)", "axes_in_which_directions_are_indexed_Å": {"a": [3.173, 0.0, 0.0], "b": [-1.587, 2.748, 0.0], "c": [0.0, 0.0, 12.453]}, "volume_per_atom_Å³": 18.1, "masses_Da": {"W": 183.84, "S": 32.06}, "shortest_distance_between_the_supercell's_images_Å": 15.0, "the_struck_atom's_bonds_Å": {"S": [2.41, 2.41, 2.41, 2.41, 2.41, 2.41]}, "note": "The cell, and so its axes and volume, are r²SCAN+rVV10's.", "the_struck_atom's_Bader_charge": 1.36, "mean_Bader_charges": {"W": 1.37, "S": -0.68}}, "direction": {"name": "random direction 2, along [−1 0.52 0.48 0.11], 36° from pointing at a bonded neighbour", "unit_vector": [-0.961, 0.019, 0.276], "atoms_near_its_line": [{"element": "S", "ahead_Å": 0.46, "aside_Å": 2.36}, {"element": "S", "ahead_Å": 1.08, "aside_Å": 2.15}, {"element": "S", "ahead_Å": 1.94, "aside_Å": 1.43}, {"element": "W", "ahead_Å": 3.05, "aside_Å": 0.88}, {"element": "S", "ahead_Å": 3.51, "aside_Å": 1.87}, {"element": "S", "ahead_Å": 4.99, "aside_Å": 1.03}]}, "threshold_displacement_energy_in_r²SCAN": {"for_any_lasting_damage": {"eV": 34.2, "between_eV": [32.6, 35.7]}, "for_a_vacancy_and_an_interstitial": {"eV": 34.2, "between_eV": [32.6, 35.7]}, "about": "Each is the middle of the two kicks that it lies between. The second needs an empty site: one that is left over when as many sites as possible are each given an atom of their own, within 0.8 of their shortest bond, or 0.65 for an atom of another element that has a nearer site. The second is usually sought up to three times the first, or 153 eV. The first also counts switched bonds and swapped atoms, if they cost over 0.5 eV. Either counts damage among any of the crystal's elements, and not only the struck one."}, "kicks_tried_in_r²SCAN": [{"kick_eV": 6.91, "outcome": "no damage: the crystal healed", "farthest_move_of_the_struck_atom_Å": 0.86, "most_kinetic_energy_of_another_atom_eV": 1.0, "fs": 57, "steps": 14, "drift_in_energy_as_percent_of_the_kick": 0.6}, {"kick_eV": 11.9, "outcome": "no damage: the crystal healed", "farthest_move_of_the_struck_atom_Å": 1.19, "most_kinetic_energy_of_another_atom_eV": 1.7, "fs": 183, "steps": 41, "drift_in_energy_as_percent_of_the_kick": 0.5}, {"kick_eV": 17.2, "outcome": "no damage: the crystal healed", "farthest_move_of_the_struck_atom_Å": 1.76, "most_kinetic_energy_of_another_atom_eV": 3.3, "fs": 349, "steps": 86, "drift_in_energy_as_percent_of_the_kick": 0.6}, {"kick_eV": 20.6, "outcome": "no damage: the crystal healed", "farthest_move_of_the_struck_atom_Å": 1.91, "most_kinetic_energy_of_another_atom_eV": 4.8, "fs": 309, "steps": 79, "drift_in_energy_as_percent_of_the_kick": -0.7}, {"kick_eV": 24.8, "outcome": "no damage: the crystal healed", "farthest_move_of_the_struck_atom_Å": 2.08, "most_kinetic_energy_of_another_atom_eV": 6.8, "fs": 334, "steps": 89, "drift_in_energy_as_percent_of_the_kick": 0.3}, {"kick_eV": 29.7, "outcome": "no damage: the crystal healed", "farthest_move_of_the_struck_atom_Å": 2.41, "most_kinetic_energy_of_another_atom_eV": 9.0, "fs": 401, "steps": 110, "drift_in_energy_as_percent_of_the_kick": -0.1}, {"kick_eV": 32.6, "outcome": "no damage: the crystal healed", "farthest_move_of_the_struck_atom_Å": 3.71, "most_kinetic_energy_of_another_atom_eV": 10.4, "fs": 838, "steps": 210, "drift_in_energy_as_percent_of_the_kick": -1.5}, {"kick_eV": 35.7, "outcome": "damage (empty sites: 1 W; atoms between sites or sharing one: 1 W)", "farthest_move_of_the_struck_atom_Å": 4.21, "most_kinetic_energy_of_another_atom_eV": 11.8, "stored_energy_eV": 8.28, "fs": 1237, "steps": 286, "drift_in_energy_as_percent_of_the_kick": -2.0}], "course_of_the_weakest_damaging_kick_in_r²SCAN": {"kick_eV": 35.7, "columns": ["fs", "the struck atom's distance from its site, Å", "its kinetic energy, eV", "the cell's potential energy, eV"], "rows": [[8.61, 0.52, 32.06, 3.49], [12.54, 0.74, 28.42, 6.44], [18.97, 1.07, 22.16, 9.82], [27.6, 1.45, 14.07, 14.51], [42.9, 1.87, 5.05, 16.78], [62.16, 2.15, 3.42, 20.61], [94.41, 2.51, 2.48, 21.02], [140.0, 3.12, 3.38, 24.95], [210.35, 3.87, 2.96, 24.64], [314.52, 4.14, 0.16, 22.01], [471.14, 3.41, 0.93, 21.52], [704.32, 2.53, 1.21, 18.14], [1056.52, 2.25, 0.25, 16.7]], "highest_potential_energy": {"eV": 26.64, "as_percent_of_the_kick": 75, "fs": 153.1, "the_struck_atom's_distance_from_its_site_Å": 3.3}, "most_kinetic_energy_of_another_atom": {"element": "W", "eV": 11.79, "fs": 48.9}, "closest_approaches_Å": {"S–S": 1.95, "S–W": 1.83, "W–W": 1.83}, "error_of_the_PAW_files_for_two_free_atoms_that_close_as_percent_of_the_kick": {"S–S": -0.2, "S–W": 0.0, "W–W": 1.2}}, "what_it_leaves_in_r²SCAN": {"kick_eV": 35.7, "the_struck_atom_ends": "between sites, 2.3 Å from its start", "empty_sites": [{"element": "W", "from_the_struck_atom's_site_Å": 0.0}], "atoms_out_of_place": 1, "those_atoms": [{"atom": "the struck W (number 0)", "moved_Å": 2.25, "nearest_site": "S", "from_that_site_Å": 1.93, "from_the_nearest_empty_site_or_its_periodic_image_Å": 2.25, "neighbours_Å": [["S", 2.21], ["S", 2.22], ["S", 2.24], ["S", 2.35], ["W", 3.85]]}], "atoms_that_took_a_like_atom's_site": 0, "stored_energy_eV": 8.28, "stored_as_percent_of_the_kick": 23}, "energies_by_method": {"about": "Single points in VASP, without spin, on the r²SCAN structures from the kick of 35.7 eV, each less the perfect cell's energy in the same method. They show how far the methods agree on the energies behind the threshold, and aren't thresholds themselves.", "potential_energy_of_its_highest_frame": {"r²SCAN": {"eV": 26.64}, "PBEsol": {"eV": 25.18, "percent_over_r²SCAN": -5.5}, "RPBE": {"eV": 25.63, "percent_over_r²SCAN": -3.8}, "HSE06": {"eV": 28.18, "percent_over_r²SCAN": 5.8}, "with_other_settings": {"r²SCAN on four k-points": {"eV": 26.62, "percent_over_r²SCAN": 0.0}, "r²SCAN at 500 eV, with the PAW files W_sv_GW, S_h": {"eV": 26.62, "percent_over_r²SCAN": -0.1}}, "the_methods_agree_on_its_sign": true}, "energy_stored_in_the_relaxed_damage": {"r²SCAN": {"eV": 8.28}, "PBEsol": {"eV": 8.1, "percent_over_r²SCAN": -2.2}, "RPBE": {"eV": 8.22, "percent_over_r²SCAN": -0.7}, "HSE06": {"eV": 9.1, "percent_over_r²SCAN": 9.9}, "with_other_settings": {"r²SCAN on four k-points": {"eV": 8.3, "percent_over_r²SCAN": 0.2}, "r²SCAN at 500 eV, with the PAW files W_sv_GW, S_h": {"eV": 8.21, "percent_over_r²SCAN": -0.9}}, "the_methods_agree_on_its_sign": true}, "spin": "In r²SCAN, from parallel moments on the atoms around the damage, spin lowers its energy by 0.09 eV (1%), with a net moment of 1.6 μB."}, "projectiles_from_r²SCAN's_threshold_for_any_damage": {"about": "The least energy with which each could hand a free atom of this element 34.2 eV, in one head-on collision. These aren't a real ion's thresholds: it loses energy on its way in and pushes on several atoms at once, but in a compound can hand on more by way of another element's atom.", "ions_eV": {"H": 1580.0, "He": 410.0, "B": 163.0, "F": 101.0, "Ar": 58.3, "As": 41.6, "Xe": 35.2}, "electron_keV": 1270.0}, "structures": {"about": "Lengths are in Å, positions are Cartesian, and atoms are counted from 0.", "primitive_cell": {"symbols": ["W", "W", "S", "S", "S", "S"], "cell": [[3.1731, 0.0, 0.0], [-1.5865, 2.748, 0.0], [0.0, 0.0, 12.4532]], "positions": [[0.0, 1.832, 3.1133], [1.5865, 0.916, 9.3399], [0.0, 1.832, 7.7764], [1.5865, 0.916, 4.6768], [1.5865, 0.916, 1.5498], [0.0, 1.832, 10.9034]]}, "struck_atom_of_the_primitive_cell": 0, "supercell_in_primitive_vectors": [[3, 2, -1], [2, 3, 1], [5, 0, 0]], "struck_atom_of_the_supercell": {"number": 0, "starts_at": [0.0, 1.832, 3.114]}, "supercell_after_the_kick_of_35.7_eV": {"symbols": ["W", "W", "S", "S", "S", "S", "W", "W", "S", "S", "S", "S", "W", "W", "S", "S", "S", "S", "W", "W", "S", "S", "S", "S", "W", "W", "S", "S", "S", "S", "W", "W", "S", "S", "S", "S", "W", "W", "S", "S", "S", "S", "W", "W", "S", "S", "S", "S", "W", "W", "S", "S", "S", "S", "W", "W", "S", "S", "S", "S", "W", "W", "S", "S", "S", "S", "W", "W", "S", "S", "S", "S", "W", "W", "S", "S", "S", "S", "W", "W", "S", "S", "S", "S", "W", "W", "S", "S", "S", "S", "W", "W", "S", "S", "S", "S", "W", "W", "S", "S", "S", "S", "W", "W", "S", "S", "S", "S", "W", "W", "S", "S", "S", "S", "W", "W", "S", "S", "S", "S", "W", "W", "S", "S", "S", "S", "W", "W", "S", "S", "S", "S", "W", "W", "S", "S", "S", "S", "W", "W", "S", "S", "S", "S", "W", "W", "S", "S", "S", "S"], "cell": [[6.3462, 5.4959, -12.4532], [1.5865, 8.2439, 12.4532], [15.8654, 0.0, 0.0]], "positions": [[-0.03, 1.81, 5.37], [1.6, 0.9, 9.31], [-0.03, 1.8, 7.72], [1.87, 0.78, 4.87], [1.57, 0.96, 1.71], [0.0, 1.83, 10.84], [3.23, 1.84, 3.11], [4.76, 0.91, 9.34], [3.19, 1.83, 7.77], [4.82, 0.92, 4.67], [4.78, 0.93, 1.55], [3.16, 1.83, 10.89], [1.63, 4.64, 3.09], [3.17, 3.66, 9.33], [1.59, 4.59, 7.76], [3.21, 3.7, 4.66], [3.17, 3.66, 1.55], [1.57, 4.57, 10.88], [6.37, 1.85, 3.1], [7.93, 0.91, 9.35], [6.35, 1.83, 7.79], [7.94, 0.93, 4.66], [7.95, 0.93, 1.53], [6.34, 1.83, 10.91], [4.78, 4.6, 3.09], [6.34, 3.66, 9.34], [4.76, 4.58, 7.78], [6.37, 3.69, 4.65], [6.36, 3.68, 1.53], [4.75, 4.58, 10.9], [3.19, 7.36, 3.09], [4.75, 6.41, 9.34], [3.17, 7.33, 7.78], [4.78, 6.43, 4.65], [4.78, 6.43, 1.52], [3.16, 7.32, 10.9], [9.51, 1.85, 3.1], [11.09, 0.91, 9.35], [9.51, 1.83, 7.79], [11.04, 0.92, 4.69], [11.12, 0.93, 1.57], [9.51, 1.83, 10.91], [7.95, 4.59, 3.09], [9.51, 3.66, 9.35], [7.93, 4.58, 7.78], [9.52, 3.69, 4.65], [9.54, 3.68, 1.53], [7.93, 4.58, 10.91], [6.36, 7.34, 3.09], [7.93, 6.41, 9.34], [6.34, 7.33, 7.78], [7.94, 6.43, 4.65], [7.95, 6.43, 1.53], [6.34, 7.32, 10.9], [4.76, 10.08, 3.1], [6.34, 9.16, 9.35], [4.75, 10.07, 7.79], [6.35, 9.16, 4.66], [6.36, 9.18, 1.54], [4.75, 10.07, 10.91], [12.66, 1.82, 3.15], [14.25, 0.89, 9.33], [12.66, 1.83, 7.79], [13.92, 0.71, 5.01], [14.38, 0.98, 1.83], [12.69, 1.83, 10.91], [11.12, 4.6, 3.1], [12.69, 3.66, 9.34], [11.1, 4.58, 7.78], [12.69, 3.7, 4.67], [12.73, 3.64, 1.58], [11.1, 4.58, 10.9], [9.53, 7.34, 3.09], [11.1, 6.41, 9.34], [9.51, 7.33, 7.78], [11.11, 6.43, 4.65], [11.12, 6.42, 1.53], [9.52, 7.33, 10.9], [7.94, 10.09, 3.11], [9.52, 9.16, 9.34], [7.93, 10.07, 7.78], [9.53, 9.16, 4.66], [9.52, 9.18, 1.53], [7.93, 10.07, 10.9], [6.32, 12.82, 3.17], [7.93, 11.9, 9.34], [6.33, 12.8, 7.79], [7.95, 11.89, 4.7], [7.93, 11.97, 1.6], [6.34, 12.82, 10.91], [14.28, 4.64, 3.09], [15.86, 3.68, 9.3], [14.26, 4.59, 7.77], [15.88, 3.94, 4.76], [15.88, 3.7, 1.61], [14.29, 4.57, 10.89], [12.69, 7.36, 3.09], [14.28, 6.41, 9.34], [12.69, 7.33, 7.78], [14.27, 6.48, 4.66], [14.28, 6.44, 1.54], [12.69, 7.33, 10.9], [11.12, 10.08, 3.1], [12.69, 9.16, 9.34], [11.11, 10.07, 7.78], [12.7, 9.17, 4.66], [12.7, 9.18, 1.53], [11.1, 10.07, 10.9], [9.56, 12.82, 3.13], [11.11, 11.9, 9.34], [9.52, 12.8, 7.77], [11.16, 11.87, 4.68], [11.11, 11.92, 1.56], [9.52, 12.83, 10.89], [15.88, 7.36, 3.1], [17.45, 6.41, 9.33], [15.86, 7.33, 7.77], [17.48, 6.48, 4.65], [17.47, 6.44, 1.53], [15.86, 7.33, 10.9], [14.29, 10.09, 3.09], [15.86, 9.16, 9.34], [14.28, 10.08, 7.79], [15.87, 9.18, 4.66], [15.87, 9.18, 1.53], [14.28, 10.07, 10.91], [12.72, 12.83, 3.11], [14.28, 11.9, 9.35], [12.7, 12.82, 7.78], [14.3, 11.91, 4.66], [14.29, 11.92, 1.54], [12.69, 12.82, 10.9], [17.46, 10.09, 3.09], [19.03, 9.16, 9.35], [17.45, 10.08, 7.79], [19.04, 9.17, 4.66], [19.05, 9.18, 1.53], [17.45, 10.07, 10.91], [15.88, 12.83, 3.1], [17.45, 11.9, 9.36], [15.87, 12.82, 7.79], [17.44, 11.91, 4.67], [17.46, 11.93, 1.54], [15.86, 12.82, 10.92], [19.03, 12.83, 3.13], [20.62, 11.9, 9.35], [19.03, 12.82, 7.79], [20.58, 11.86, 4.69], [20.65, 11.93, 1.58], [19.03, 12.82, 10.92]]}}, "run_times": ["r²SCAN+rVV10 relaxation of the crystal's own cell in VASP (6 atoms): 355 s on 16 vCPUs (AMD EPYC).", "r²SCAN relaxation in VASP (150 atoms): 372 s on 32 vCPUs (AMD EPYC).", "a leg of a r²SCAN trajectory in VASP, 11 runs (150 atoms): 853 to 7,313 s each on 32 vCPUs (AMD EPYC, Intel Xeon).", "r²SCAN relaxation after a trajectory, in VASP (150 atoms): 746 s on 32 vCPUs (AMD EPYC).", "single points in VASP (r²SCAN, PBEsol, RPBE), 3 runs (150 atoms): 220 to 722 s each on 32 vCPUs (AMD EPYC, Intel Xeon).", "single point in VASP (r²SCAN), 7 runs (150 atoms): 419 to 930 s each on 32 vCPUs (AMD EPYC, Intel Xeon).", "single points in VASP (r²SCAN, HSE06), 3 runs (150 atoms): 2,917 to 3,608 s each on 32 vCPUs (AMD EPYC, Intel Xeon).", "r²SCAN single point in VASP, with Bader's charges by critic2 (150 atoms): 208 s on 32 vCPUs (Intel Xeon)."]}